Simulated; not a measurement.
{"formula": "ScGeNbO6", "space_group": "P4_2nm", "property": "electric field gradients and quadrupole couplings", "method": {"name": "r²SCAN", "program": "dft", "known_error": "In our tests on 74 crystals, 83 quadrupole couplings of various elements lay typically 10% from the measured ones, and within 25% four times in five, though small ones can be far off."}, "notes": ["The gradients are for atoms at rest. Vzz is the tensor's principal value of largest size. A coupling is the size of eQVzz/h, for the isotope's tabulated quadrupole moment Q (Stone, IAEA, INDC(NDS)-0833, 2021). A site's number counts its element's sites in the structure's order.", "The remaining notes are on the crystal's structure and ground state.", "The gap in r²SCAN is typically 20 to 30% too narrow, by our tests."], "structure": {"cell": {"a": 4.654, "c": 9.133}, "sites": [["Sc", "2a", 0, 0, 0], ["Ge", "2a", 0, 0, 0.3301], ["Nb", "2a", 0, 0, 0.6676], ["O", "4c", 0.1835, 0.1835, 0.4888], ["O", "4c", 0.1957, 0.1957, 0.1779], ["O", "4c", 0.2078, 0.2078, 0.8186]], "relaxed_in": "r²SCAN", "starting_structure": "a calculated one from the Alexandria database"}, "values": {"sites": {"Sc": {"Vzz_1e21_V_per_m2": 2.81, "asymmetry": 0.2, "isotope": "45Sc", "quadrupole_coupling_size_MHz": 15.0, "highest_NQR_line_MHz": 3.2}, "Ge": {"Vzz_1e21_V_per_m2": 3.98, "asymmetry": 0.41, "isotope": "73Ge", "quadrupole_coupling_size_MHz": 18.9, "highest_NQR_line_MHz": 3.1}, "Nb": {"Vzz_1e21_V_per_m2": -4.29, "asymmetry": 0.5, "Vzz_axis": "along c", "isotope": "93Nb", "quadrupole_coupling_size_MHz": 33.2, "highest_NQR_line_MHz": 5.42}, "O1": {"Vzz_1e21_V_per_m2": 5.8, "asymmetry": 0.32, "isotope": "17O", "quadrupole_coupling_size_MHz": 3.59, "highest_NQR_line_MHz": 1.06}, "O2": {"Vzz_1e21_V_per_m2": 7.0, "asymmetry": 0.51, "isotope": "17O", "quadrupole_coupling_size_MHz": 4.33, "highest_NQR_line_MHz": 1.24}, "O3": {"Vzz_1e21_V_per_m2": 6.35, "asymmetry": 0.76, "isotope": "17O", "quadrupole_coupling_size_MHz": 3.93, "highest_NQR_line_MHz": 1.08}}}, "ground_state": {"method": "r²SCAN", "program": "dft", "energy_above_hull_meV_per_atom": 64, "magnetic_order": "none"}, "notes_on_the_results": {"notes": ["By Löwdin's projections, Nb's d orbitals hold 2.96 electrons, and dxy + dx²−y² − (dxz + dyz)/2 − dz² is +0.02, with z along the axis of Vzz. These counts move charge from anions to cations, so they compare only between sites with like neighbours, and to about 0.03 electron. A positive imbalance makes Vzz more positive, but uneven p orbitals, which aren't counted, often outweigh it."]}, "run_times": {"this_property": ["r²SCAN single point with electric field gradients (18 atoms, 192 k-points): 28 s on 4 vCPUs (AMD EPYC).", "r²SCAN single point (18 atoms, 192 k-points): 39 s on 4 vCPUs (AMD EPYC).", "Together these used 4.5 vCPU-minutes."]}}